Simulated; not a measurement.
{"formula": "MgSiTeO6", "space_group": "P-31c", "property": "lattice thermal conductivity", "of": {"temperature_K": 600}, "method": {"name": "the phonons' Boltzmann equation with three-phonon, four-phonon and isotope scattering, and wave-like tunnelling between branches, on forces from r²SCAN", "program": "The DFT code, phono3py 4.13 and FourPhonon 1.3, with our own scripts for the force constants", "known_error": "In our test of r²SCAN near 300 K on 44 crystals that are bonded in three dimensions, it lay typically 13% above single crystals' measured values and 50% above polycrystals', and one in ten was off by a factor of 2."}, "notes": ["The crystal is taken as perfectly ordered, and any mixing of its elements on one kind of site, as in a solid solution, would usually lower the conductivity, and greatly if their masses differ widely.", "The conductivity is a mean over directions, for the perfect lattice as it is at 0 K, whether or not that survives to this temperature.", "The force constants were fitted to the forces in 78 randomly displaced supercells, with Born charges found by perturbation theory with r²SCAN.", "The strongest bonds set the cubic forces' share, which says little of a loosely held atom.", "The carriers' medians are weighted by the heat that each mode carries, and that of the free path needn't be the product of the other two. These medians follow whichever modes still carry the heat, so more scattering can raise them.", "The carriers' speed along a direction is only its part that way, and the figures that name no direction are of the mean.", "Branches are counted from the lowest at each wavevector.", "The phonons' mesh has 405 wavevectors, and a listed mode's share of the heat is that of all its equivalent wavevectors together. The modes nearest Γ also stand for the longer waves that the mesh misses, so their shares, and those of the lowest frequencies, depend on the mesh.", "Tunnelling between branches is in the conductivity, and is left out of the shares of the heat and of the medians.", "Wavevectors q are in the reciprocal axes of the conventional cell.", "The values leave out spin–orbit coupling.", "The remaining notes are on the crystal's structure and ground state.", "The gap in r²SCAN is typically 20 to 30% too narrow, by our tests."], "structure": {"cell": {"a": 4.851, "c": 9.052}, "sites": [["Mg", "2b", 0, 0, 0], ["Si", "2c", "1/3", "2/3", 0.25], ["Te", "2d", "2/3", "1/3", 0.25], ["O", "12i", 0.0199, 0.3707, 0.1381]], "relaxed_in": "r²SCAN", "starting_structure": "a calculated one from the Alexandria database"}, "values": {"conductivity_W_per_m_K": 7.1, "conductivity_by_axis_W_per_m_K": {"a": 8.8, "b": 8.8, "c": 3.6}, "isotopically_pure_conductivity_W_per_m_K": 7.2, "conductivity_in_100_nm_grains_W_per_m_K": 5.4, "conductivity_by_axis_within_one_100_nm_grain_W_per_m_K": {"a": 6.6, "b": 6.6, "c": 2.8}, "frequency_below_which_heat_is_carried_in_100_nm_grains_cm-1": {"50%": 120, "90%": 313}, "percent_of_heat_by_the_lowest_three_branches_in_100_nm_grains": 49, "lattice_thermal_diffusivity_mm2_per_s": 2.0, "isochoric_heat_capacity_MJ_per_m3_K": 3.59, "heat_carriers": {"median_free_path_nm": 24, "median_speed_km_per_s": 4.2, "median_lifetime_ps": 4.5, "percent_of_heat_capacity_that_carries_half_the_heat": 0.9}, "heat_carriers_along_the_best_direction": {"median_speed_km_per_s": 3.7, "median_lifetime_ps": 4.3, "percent_of_heat_capacity_that_carries_half_the_heat": 0.55}, "heat_carriers_along_the_worst_direction": {"median_speed_km_per_s": 2.4, "median_lifetime_ps": 7.1, "percent_of_heat_capacity_that_carries_half_the_heat": 0.35}, "frequency_below_which_heat_is_carried_cm-1": {"50%": 98, "90%": 239}, "percent_of_heat_by_frequency_cm-1": {"0 to 50": 12, "50 to 100": 38, "100 to 150": 24, "150 to 200": 13, "200 to 250": 2, "250 to 300": 2, "300 to 350": 2, "350 to 400": 1, "400 to 450": 2, "over 450": 3}, "percent_of_heat_by_branch": {"1": 14, "2": 19, "3": 24, "4": 7, "5": 15, "6": 10, "7 to 54": 11}, "modes_that_carry_the_most_heat": [{"branch": 3, "at": "q = (1/9, 0, 0)", "equivalent_wavevectors": 6, "frequency_cm-1": 76, "speed_km_per_s": 8.4, "lifetime_ps": 16, "percent_of_heat": 10.7}, {"branch": 3, "at": "q = (1/9, 0, 1/5)", "equivalent_wavevectors": 12, "frequency_cm-1": 83, "speed_km_per_s": 7.6, "lifetime_ps": 7.8, "percent_of_heat": 7.1}, {"branch": 1, "at": "q = (1/9, 0, 1/5)", "equivalent_wavevectors": 12, "frequency_cm-1": 48, "speed_km_per_s": 4.2, "lifetime_ps": 12, "percent_of_heat": 3.3}, {"branch": 2, "at": "q = (1/9, 0, 0)", "equivalent_wavevectors": 6, "frequency_cm-1": 43, "speed_km_per_s": 4.7, "lifetime_ps": 15, "percent_of_heat": 3.1}, {"branch": 2, "at": "q = (1/9, 0, 2/5)", "equivalent_wavevectors": 12, "frequency_cm-1": 73, "speed_km_per_s": 3.9, "lifetime_ps": 16, "percent_of_heat": 3.0}, {"branch": 2, "at": "q = (1/9, 0, 1/5)", "equivalent_wavevectors": 12, "frequency_cm-1": 50, "speed_km_per_s": 4.3, "lifetime_ps": 7.7, "percent_of_heat": 2.3}, {"branch": 5, "at": "q = (2/9, 0, 1/5)", "equivalent_wavevectors": 12, "frequency_cm-1": 149, "speed_km_per_s": 7.1, "lifetime_ps": 3.8, "percent_of_heat": 2.2}, {"branch": 3, "at": "q = (0, 0, 1/5)", "equivalent_wavevectors": 2, "frequency_cm-1": 44, "speed_km_per_s": 5.8, "lifetime_ps": 22, "percent_of_heat": 2.1}], "heat_capacity_weighted_anharmonic_linewidth_percent_of_frequency": 2.3, "cubic_forces_at_classical_thermal_displacements_percent_of_harmonic": 15, "four_phonon_percent_of_heat_carrying_phonons_scattering": 7, "tunnelling_percent_of_conductivity": 6}, "ground_state": {"method": "r²SCAN", "program": "dft", "energy_above_hull_meV_per_atom": 49, "magnetic_order": "none"}, "notes_on_the_results": {"notes": ["The conductivity would be 7% higher without four-phonon scattering, and unchanged in the relaxation-time approximation.", "Our own correction for the longest sound waves, which phono3py's mesh samples poorly, gives 13% of the conductivity.", "The grains' walls are taken to scatter every phonon. The conductivity in grains includes 0.45 W/(m K) of tunnelling, which was calculated again with the walls' scattering added to the modes' widths. The values by axis within one grain include tunnelling.", "Tunnelling isn't calculated again for the mean values without four-phonon scattering and with one isotope of each element, but is held at 0.45 W/(m K).", "By the fitted force constants, the lowest optical mode at Γ is 91 cm⁻¹, moving the atoms mostly perpendicular to c, with 54% of its kinetic energy on Te, 35% on O and 11% on Si; and the lowest mode of the waves that double the cell, at A, is 62 cm⁻¹, moving the atoms mostly perpendicular to c, with 49% of its kinetic energy on Te, 35% on O and 11% on Si. A mode can be low because its atoms are heavy, so these shares needn't show which atom is held most loosely.", "A separate calculation of its harmonic spectrum, by frozen waves, found no imaginary mode at its own wavevectors."]}, "run_times": {"this_property": ["Drawing of randomly displaced supercells: 2 s on 4 vCPUs (AMD EPYC).", "r²SCAN single point, 66 runs: from 7 s (72 atoms, 2×2×2 k-mesh) to 19 s (90 atoms, 2×2×2 k-mesh) on 16 vCPUs (AMD EPYC), summing to 12 min.", "r²SCAN single point, 16 runs (54 atoms): from 10 s (6 k-points) to 19 s (2×2×2 k-mesh) on 4 vCPUs (AMD EPYC), summing to 4.1 min.", "r²SCAN DFPT permittivity and Born charges with their ground state (18 atoms, 75 k-points, further k-points of its own for the field's response): 13 s on 16 vCPUs (AMD EPYC).", "phono3py and FourPhonon, phonon Boltzmann transport with three-phonon scattering and randomly sampled four-phonon processes, after a fit of force constants to given forces (18 atoms, 405 three-phonon q-points): 3.5 min on 16 vCPUs (AMD EPYC).", "Together these used 4.4 vCPU-hours."]}}